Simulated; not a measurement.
{"formula": "NaAmPO4", "space_group": "P3m1", "property": "effective masses", "method": {"name": "r²SCAN without spin–orbit coupling or phonons, as the bare bands' conductivity masses, averaged over each edge's carriers at 300 K", "program": "The DFT code and BoltzTraP2 26.3.1"}, "notes": ["A carrier's mass is the harmonic mean over directions.", "The distance to the next band is the least at one k-point, among the states within 0.1 eV of the edge.", "A density-of-states mass is that of one band with both spins which would hold as many carriers.", "The moments are held in their order, which a real crystal may have lost at 300 K. Another order, even of nearly the same energy, can halve or double a heavy mass.", "Values are capped at 50 mₑ. A heavier mass is only rough, and the interpolation's noise can make it far too light.", "In reality an actinide's 5f bands are much changed by spin–orbit coupling and by correlation, which are left out, so the figures for any edge that is made of them are only a rough guide.", "The remaining notes are on the crystal's structure and ground state.", "Nearly all the compounds of Am from which the hull is built are copies of like elements' compounds, so a missing competing phase is likelier than usual.", "A partly filled 5f shell has several states in r²SCAN, and a calculation can end in one that is up to 0.1 eV per atom above the lowest, with another gap and another ranking of the magnetic orders. In our tests against measurement, r²SCAN bound trivalent americium too weakly, by about 0.8 eV for each Am atom, and tetravalent by 0.4. So it can make americium divalent where it really isn't.", "The ground state's moments on americium are the spins alone, without the orbital moments that spin–orbit coupling brings. In trivalent americium, the usual kind, the orbital moment cancels the spin, so americium may really have no moment.", "r²SCAN puts the filled 5f levels of americium too high and the empty ones too low, so the real gap may be much wider than r²SCAN's, as it was by 1.5 to 2 eV in our tests of three dioxides.", "With spin–orbit coupling a gap in r²SCAN is usually too narrow, so it needn't be nearer the real one than the gap without.", "r²SCAN can choose the wrong magnetic order, or give one to a crystal that really has none."], "caution": "Some of these results are doubtful; see the notes after them.", "structure": {"cell": {"a": 5.487, "c": 6.984}, "sites": [["Na", "1a", 0, 0, 0], ["Na", "1b", "1/3", "2/3", 0.1726], ["Am", "1a", 0, 0, 0.4849], ["Am", "1c", "2/3", "1/3", 0.8484], ["P", "1b", "1/3", "2/3", 0.7045], ["P", "1c", "2/3", "1/3", 0.2834], ["O", "1b", "1/3", "2/3", 0.4875], ["O", "1c", "2/3", "1/3", 0.5025], ["O", "3d", 0.1813, 0.8187, 0.786], ["O", "3d", 0.8179, 0.1821, 0.2024]], "relaxed_in": "r²SCAN", "starting_structure": "a guess, made by putting other elements into another crystal's structure, with its cell estimated from like compounds, by learned potentials and a fit to DFT's volumes"}, "values": {"electron_mass_mₑ": 0.42, "electron_density_of_states_mass_mₑ": 0.26, "effective_density_of_conduction_states_at_300_K_per_cm3": 3.4e+18, "conduction_bottom_at": "Γ", "distance_to_the_next_conduction_band_of_its_spin_eV": 1.67, "distance_to_the_conduction_bottom_of_the_other_spin_eV": 0.57, "hole_mass_mₑ": 48, "hole_masses_by_direction_mₑ": {"in the ab plane": 33, "along c": "over 50"}, "hole_density_of_states_mass_mₑ": 27, "effective_density_of_valence_states_at_300_K_per_cm3": 3.5e+21, "valence_top_at": "L", "distance_to_the_next_valence_band_of_its_spin_eV": 0.0, "distance_to_the_valence_top_of_the_other_spin_eV": "over 3"}, "ground_state": {"method": "r²SCAN", "program": "dft", "energy_above_hull_meV_per_atom": 50, "magnetic_order": "ferromagnetic"}, "notes_on_the_results": {"notes": ["Spin–orbit coupling, which is left out, takes much of r²SCAN's gap, so the real masses may be far from these, and even several times lighter.", "Holes, whose edge lies at L: 32.9 mₑ in the ab plane and 610 along c, with a harmonic mean of 48.1. Their density-of-states mass, that of one band with both spins which would hold as many carriers as all their valleys do, is 27.1 mₑ. At the edge's own wavevector, the next band of its spin lies 0.11 eV lower. Among the states within 0.1 eV of the edge, that vertical distance falls to zero. The other spin's edge lies about 4.56 eV lower.", "The gap of these bands, 0.25 eV, is well under HSE06's, 1.68, so their edges may be other states than the real ones, or have other shapes."], "on_the_method": {"known_error": "We have no test on magnets or on bands as narrow as its holes', whose masses depend strongly on the functional, and whose real carriers often hop as small polarons."}}, "run_times": {"this_property": ["r²SCAN single point with band energies, 6 runs (14 atoms, 288 k-points, spin-polarised): from 27 s (bands at 24 k-points) to 2.4 min (bands at 320 k-points) on 16 vCPUs, summing to 6.1 min.", "BoltzTraP2, band interpolation and Boltzmann transport (14 atoms, 9 bands, 213 irreducible k-points): 13 s on 4 vCPUs (Intel Xeon).", "Together these used 99 vCPU-minutes."]}}